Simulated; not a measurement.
{"formula": "BaZnB2O5", "space_group": "C2", "property": "lattice thermal conductivity", "of": {"temperature_K": 600}, "method": {"name": "the phonons' Boltzmann equation with three-phonon, four-phonon and isotope scattering, and wave-like tunnelling between branches, on forces from r²SCAN", "program": "The DFT code, phono3py 4.13 and FourPhonon 1.3, with our own scripts for the force constants", "known_error": "In our tests near 300 K, some in PBEsol, crystals that were too anharmonic for this method or had imaginary modes came out at 0.3 to 4 times the measured value."}, "notes": ["The crystal is taken as perfectly ordered, and any mixing of its elements on one kind of site, as in a solid solution, would usually lower the conductivity, and greatly if their masses differ widely.", "An element's sites are numbered in the order in which the structure lists them.", "Wavevectors q are in the reciprocal axes of the conventional cell.", "The remaining notes are on the crystal's structure and ground state.", "The gap in r²SCAN is typically 20 to 30% too narrow, by our tests."], "caution": "Some of these results are doubtful; see the notes after them.", "values": {"conductivity_W_per_m_K": null}, "structure": {"cell": {"a": 6.281, "b": 9.171, "c": 4.164, "beta": 99}, "sites": [["Ba", "2a", 0, 0, 0], ["Zn", "2b", 0, 0.4027, 0.5], ["B", "4c", 0.1725, 0.6915, 0.3748], ["O", "2b", 0, 0.7593, 0.5], ["O", "4c", 0.1999, 0.2776, 0.7821], ["O", "4c", 0.2122, 0.5465, 0.4103]], "relaxed_in": "r²SCAN", "starting_structure": "a calculated one, made by putting other elements into a structure from the Materials Project or the Crystallography Open Database and relaxing it with the learned potential PET-OMat"}, "ground_state": {"method": "r²SCAN", "program": "dft", "energy_above_hull_meV_per_atom": 9, "magnetic_order": "none"}, "notes_on_the_results": {"notes": ["The conductivity isn't settled, since at 600 K the calculated widths of its phonons are on average 8.4% of their frequencies, and we trust this perturbation theory only up to 8%. Without four-phonon scattering, whose calculated rates are unsure once they are so high, the mean width would be 5.1%. The fitted force constants give no imaginary phonon.", "The solution itself came to 1.58 W/(m K), as a mean over directions. That and the figures below may be far off, and count as no values. In our tests, crystals that were too anharmonic mostly came out at 0.4 to 0.9 times their measured conductivities, but CuI at 4 times. The force constants were fitted to the forces in 158 randomly displaced supercells, with Born charges found by perturbation theory with r²SCAN.", "By direction, the solution came to 2.22 W/(m K) along a, 1.51 along b and 1.16 along c, and its principal values are 0.94, 1.51 and 2.30. The lowest lies 15° from the normal to a and b.", "The heat capacity is 2.67 MJ/(m³ K). In displacements as large as classical thermal motion's, the cubic forces are 20% of the harmonic ones. The strongest bonds set that figure, which says little of a loosely held atom. Over all the modes, most of which carry little heat, the phonons' widths are on average 8.4% of their frequencies, and would be 5.1% without four-phonon scattering. Four-phonon collisions make 31% of the scattering of those that carry the heat.", "Half of the heat is carried by phonons below 45 cm⁻¹, and nine tenths below 126, in a spectrum that reaches 1469 and whose widest gap runs from 840 to 993. Half is carried by free paths of over 10 nm, in modes that hold 0.65% of the heat capacity. Half is carried by phonons that are faster than 2.7 km/s, and half by those that live longer than 2.9 ps. These medians follow whichever modes still carry the heat, so more scattering can raise them. Those figures are of the mean over directions. In the worst one, half of the heat is carried by modes that hold 0.41% of the heat capacity, and the carriers' velocities have a median component that way of 1.6 km/s, and their lifetimes a median of 3.1 ps. In the best, those are 0.38%, 2.6 km/s and 2.9 ps.", "By frequency, in steps of 50 cm⁻¹ from zero, the shares of the heat are 59, 27, 5, 1, 1, 1, 0 and 1%, with 4% above 400. By branch, counted from the lowest at each wavevector, the first 6 carry 30, 29, 25, 3, 3 and 1%, and the other 21 together 9%.", "These are the 8 modes with the largest shares of the heat on this mesh of 1,170 wavevectors, each with its number of equivalent wavevectors, its frequency, speed and lifetime, and their joint share: branch 2 at q = (0, 0, 1/13), ×2, 16 cm⁻¹, 4.0 km/s, 26 ps, 3.6%; branch 1 at q = (1/9, 0, 1/13), ×2, 5 cm⁻¹, 7.1 km/s, 9.0 ps, 3.2%; branch 3 at q = (1/9, 0, 0), ×2, 30 cm⁻¹, 5.2 km/s, 11 ps, 2.5%; branch 3 at q = (0, 0, 1/13), ×2, 23 cm⁻¹, 3.6 km/s, 20 ps, 2.3%; branch 3 at q = (0, 1/5, 1/13), ×4, 46 cm⁻¹, 5.3 km/s, 4.4 ps, 2.1%; branch 2 at q = (1/9, 0, 0), ×2, 15 cm⁻¹, 2.8 km/s, 32 ps, 2.0%; branch 3 at q = (0, 1/5, 0), ×2, 45 cm⁻¹, 5.7 km/s, 5.5 ps, 2.0%; branch 2 at q = (1/9, 1/5, 0), ×4, 31 cm⁻¹, 3.7 km/s, 8.6 ps, 1.9%. The modes nearest Γ also stand for the longer waves that the mesh misses, so their shares, and those of the lowest frequencies, depend on the mesh. The four-phonon rates are sampled at random, so the lifetime and share of a mode that is scattered mostly that way can be far off.", "It would be 40% higher without four-phonon scattering, 1% higher with one isotope of each element, and 1% lower by relaxation times, which treat every collision as resisting the flow. Tunnelling between modes gives 25% of it, or 0.40 W/(m K), which is left out of the shares of the heat above. Our own correction for the longest sound waves, which phono3py's mesh samples poorly, gives 10% of the conductivity. In grains of 100 nm, whose walls scatter every phonon, it is 1.39 W/(m K), or 88% as much. That includes 0.40 W/(m K) of tunnelling, which was calculated again with the walls' scattering added to the modes' widths. Of the heat in those grains, tunnelling aside, half is carried below 48 cm⁻¹ and nine tenths below 163, and the lowest three branches carry 82%. With tunnelling, the conductivity within such a grain is 1.92 W/(m K) along a, 1.38 along b and 0.97 along c. Tunnelling isn't calculated again for the mean values without four-phonon scattering and with one isotope of each element, but is held at 0.40 W/(m K).", "By the fitted force constants, the lowest optical mode at Γ is 102 cm⁻¹, moving the atoms mostly along b, with 52% of its kinetic energy on Ba, 28% on Zn and 16% on O; and the lowest mode of the waves that double the cell, at q = (1/2, 1/2, 1/2), is 27 cm⁻¹, with 38% of its kinetic energy on Zn, 38% on Ba and 20% on O (10% on O2). Under 40 cm⁻¹ the fit can be off by tens of cm⁻¹, and can hide a weak instability. A mode can be low because its atoms are heavy, so these shares needn't show which atom is held most loosely.", "At 600 K its phonons are strongly damped. Heat then also shifts their frequencies, which is left out, and can change the value by a third or more.", "A separate calculation of its harmonic spectrum, by frozen waves, found no imaginary mode at its own wavevectors."]}, "run_times": {"this_property": ["Drawing of randomly displaced supercells: 1 s on 4 vCPUs (AMD EPYC).", "r²SCAN single point, 152 runs: from 7 s (27 atoms, 2×2×2 k-mesh) to 26 s (45 atoms, 2×2×2 k-mesh) on 4 vCPUs, summing to 35 min.", "r²SCAN single point, 10 runs (45 atoms, 12 k-points): 7 to 12 s each on 16 vCPUs (AMD EPYC), summing to 92 s.", "r²SCAN DFPT permittivity and Born charges with their ground state (9 atoms, 80 k-points, further k-points of its own for the field's response): 18 s on 4 vCPUs (Intel Xeon 6975P-C).", "phono3py and FourPhonon, phonon Boltzmann transport with three-phonon scattering and randomly sampled four-phonon processes, after a fit of force constants to given forces (9 atoms, 1,170 three-phonon q-points): 12 min on 16 vCPUs (AMD EPYC).", "Together these used 6.0 vCPU-hours."]}}